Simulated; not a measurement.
{"formula": "RuAl", "space_group": "Pm-3m", "property": "the elastic constants, and the bulk, shear and Young's moduli", "method": {"name": "small strains, starting from the crystal as relaxed in optB86b-vdW", "program": "VASP 6.6.1", "run_in": "optB86b-vdW", "as_run": ["VASP strained the relaxed crystal, in optB86b-vdW."], "in_general": "The cell is strained slightly along each independent direction, its atoms are relaxed, and the elastic constants are read from the stresses, in the ground state's own method and magnetic order. The moduli are Hill's means for a dense polycrystal at 0 K. They say how a perfect crystal gives at first, and nothing of when it yields or breaks. Our DFT code, VASP or ABINIT gives the forces and stresses, and our own scripts fit the constants to them. Outside our DFT code they also relax the atoms, and they correct VASP's stress for its cutoff."}, "notes": ["VASP strained the relaxed crystal, in optB86b-vdW."], "values": {"bulk_modulus_in_GPa": 213, "shear_modulus_in_GPa": 109, "Young's_modulus_in_GPa": 279}, "structure": {"cell": {"a": 2.99}, "sites": [["Ru", "1a", 0, 0, 0], ["Al", "1b", 0.5, 0.5, 0.5]], "relaxed_in": "optB86b-vdW", "starting_structure": "a measured one from the Crystallography Open Database"}, "notes_on_the_results": {"notes": ["Elastic constants in GPa (atoms relaxed under strains of about 2%): C₁₁ = 329, C₁₂ = 155, C₄₄ = 127.", "A polycrystal, by Hill's mean: bulk modulus 213 GPa, shear modulus 109 GPa, Young's modulus 279 GPa, Poisson's ratio 0.28."]}, "run_times": {"this_calculation": ["The learned potential PET-OMat, finite-difference Hessian to precondition DFT's relaxation, 2 runs (2 atoms): 1 s each on 4 vCPUs (Intel Xeon).", "VASP, optB86b-vdW relaxation in a fixed cell for the elastic constants, 2 runs (2 atoms, 27×27×27 k-mesh, 1 step): 2.2 to 3.2 min each on 16 vCPUs.", "Together these used 86 vCPU-minutes."]}}